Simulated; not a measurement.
{"formula": "Sc2NiZn3", "space_group": "R-3m", "property": "orbital make-up of the electronic states", "method": {"name": "r²SCAN, with Löwdin's projections of the states", "program": "our DFT code", "known_error": "In our tests on 61 crystals, our DFT code and VASP agreed within 0.05 eV on a centre and 1 point on a share nine times in ten, but another choice of orbitals often changes a share by 10 to 60% of itself, and typically moves a centre by 0.1 eV, or by 0.3 for an early metal's d and 0.7 for a metal's p."}, "notes": ["Our DFT code projects the states on free atoms' orbitals, made orthogonal by Löwdin's method, and our own script averages over energy, so counts and shares are approximate.", "A shell's centre is the mean energy of the middle 80% of its filled states, over all its element's atoms, and its marks are the means around their 10% and 90% points. Its count includes its share of the bonds, so a formally empty shell has one too.", "In our tests against measurement (in arXiv:1505.05245 and arXiv:2007.11150), r²SCAN put the d states of Zn and Cd 1.6 to 3.2 eV too high.", "Energies are from the Fermi level, and states are counted down to −12 eV, or −17 for Sc 3d and Zn 3d. A shell may have gaps between its marks, so its centre is a mean and needn't be a level. Weight in a distant band can pull a mark far out, and the centre too.", "Densities of states are of both spins, and are converged to about 5%, except beside narrow peaks and in dips. Those at the Fermi level are averaged over about 0.1 eV, so beside a steep edge they take in its tail.", "The rest of the states lies in shells that aren't named, such as most elements' outer s, or in no orbital, as between the atoms. Most metals' empty p shells aren't projected on, so their neighbours' counts and shares take in part of that weight.", "The d shell of Sc is wide enough to take in part of the neighbours' states, so its weight in the filled states and at the Fermi level can be too high."], "values": {"filled_shells": {"Sc 3d": {"electrons_per_atom": 2.1, "centre_eV": -1.66, "lower_mark_eV": -5.2, "upper_mark_eV": -0.2}, "Ni 3d": {"electrons_per_atom": 8.9, "centre_eV": -1.81, "lower_mark_eV": -2.7, "upper_mark_eV": -0.8}, "Zn 3d": {"electrons_per_atom": 9.9, "centre_eV": -7.36, "lower_mark_eV": -7.9, "upper_mark_eV": -6.9}}, "states_at_the_fermi_level_per_eV_per_atom": 0.62, "mean_states_per_eV_per_atom_in_ranges_from_the_fermi_level": {"−1.5 to 0 eV": 0.63, "−0.3 to 0 eV": 0.66, "0 to 0.3 eV": 0.56, "0 to 1.5 eV": 0.78}, "shares_at_the_fermi_level_percent": {"Sc 3d": 53, "Ni 3d": 16, "Zn 3d": 1, "the rest": 30}, "states_at_the_fermi_level_per_eV_per_atom_of_its_element": {"Sc 3d": 0.98, "Ni 3d": 0.57, "Zn 3d": 0.016}}, "structure": {"cell": {"a": 5.09, "c": 12.558}, "sites": [["Sc", "6c", 0, 0, 0.3738], ["Ni", "3a", 0, 0, 0], ["Zn", "9d", 0.5, 0, 0.5]], "relaxed_in": "r²SCAN", "starting_structure": "a calculated one from the Alexandria database"}, "ground_state": {"method": "r²SCAN", "program": "our DFT code", "energy_above_hull_meV_per_atom": 37, "magnetic_order": "none"}, "notes_on_the_results": {"notes": ["Within 1.5 eV of the Fermi level the density of states, per eV and atom and averaged over about 0.1 eV, is highest (1.41) at +0.50 eV. It stays above half of that from +0.28 to +0.88 eV. Within 1.5 eV of the Fermi level it is lowest (0.38) at −1.20 eV."]}, "run_times": {"this_property": ["Our DFT code, r²SCAN single point with density of states (6 atoms, 9×9×9 k-mesh, 16×16×16 k-mesh for the density of states): 14 s on 16 vCPUs (AMD EPYC)."]}}